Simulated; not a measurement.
{"formula": "Sb4O5Br2", "space_group": "P2_1/c", "property": "orbital make-up of the electronic states", "method": {"name": "r²SCAN, with Löwdin's projections of the states", "program": "our DFT code", "known_error": "In our tests on 61 crystals, our DFT code and VASP agreed within 0.05 eV on a centre and 1 point on a share nine times in ten, but another choice of orbitals often changes a share by 10 to 60% of itself, and typically moves a centre by 0.1 eV, or by 0.3 for an early metal's d and 0.7 for a metal's p."}, "notes": ["Our DFT code projects the states on free atoms' orbitals, made orthogonal by Löwdin's method, and our own script averages over energy, so counts and shares are approximate.", "A shell's centre is the mean energy of the middle 80% of its filled states, over all its element's atoms, and its marks are the means around their 10% and 90% points. Its count includes its share of the bonds, so a formally empty shell has one too.", "What a shell has below the lowest energy that is counted, as in the 2s bands of N, O and F, is left out, so its count can be short.", "Energies are from the valence-band top, and states are counted down to −12 eV, or −17 for Sb 5s. A shell may have gaps between its marks, so its centre is a mean and needn't be a level. Weight in a distant band can pull a mark far out, and the centre too.", "The shares of the highest filled and the lowest empty state are means over any states that are degenerate with them. Those within 0.3 eV can differ, since a flatter band nearby can outweigh that state.", "The rest of the states lies in shells that aren't named, such as most elements' outer s, or in no orbital, as between the atoms.", "These states are calculated without spin–orbit coupling, which would split Br 4p and Sb 5p.", "The remaining notes are on the crystal's structure and ground state.", "The gap in r²SCAN is typically 20 to 30% too narrow, by our tests.", "With spin–orbit coupling a gap in r²SCAN is usually too narrow, so it needn't be nearer the real one than the gap without."], "values": {"filled_shells": {"Sb 5s": {"electrons_per_atom": 1.6, "centre_eV": -6.63, "lower_mark_eV": -10.3, "upper_mark_eV": -0.9}, "Sb 5p": {"electrons_per_atom": 1.5, "centre_eV": -4.04, "lower_mark_eV": -6.3, "upper_mark_eV": -1.3}, "O 2p": {"electrons_per_atom": 5.0, "centre_eV": -3.91, "lower_mark_eV": -8.0, "upper_mark_eV": -1.7}, "Br 4p": {"electrons_per_atom": 5.5, "centre_eV": -1.64, "lower_mark_eV": -3.5, "upper_mark_eV": -0.6}}, "shares_within_0.3_eV_of_the_valence_band_top_percent": {"Br 4p": 45, "O 2p": 23, "Sb 5s": 20, "Sb 5p": 11, "the rest": 2}, "shares_within_0.3_eV_of_the_conduction_band_bottom_percent": {"Sb 5p": 73, "O 2p": 7, "Br 4p": 3, "Sb 5s": 1, "the rest": 16}, "shares_of_the_highest_filled_state_percent": {"Br 4p": 32, "O 2p": 29, "Sb 5s": 24, "Sb 5p": 14, "the rest": 2}, "shares_of_the_lowest_empty_state_percent": {"Sb 5p": 73, "O 2p": 8, "Br 4p": 2, "Sb 5s": 1, "the rest": 16}}, "structure": {"cell": {"a": 6.728, "b": 5.199, "c": 13.48, "beta": 98.48}, "sites": [["Sb", "4e", 0.171, 0.2236, 0.5551], ["Sb", "4e", 0.1942, 0.6103, 0.7993], ["O", "2a", 0, 0, 0], ["O", "4e", 0.0677, 0.0064, 0.4187], ["O", "4e", 0.067, 0.1643, 0.2093], ["Br", "4e", 0.484, 0.2089, 0.8824]], "relaxed_in": "r²SCAN", "starting_structure": "a measured one from the Crystallography Open Database"}, "ground_state": {"method": "r²SCAN", "program": "our DFT code", "energy_above_hull_meV_per_atom": 0, "magnetic_order": "none"}, "run_times": {"this_property": ["Our DFT code, r²SCAN single point with density of states (22 atoms, 60 k-points, 495-point k-mesh for the density of states): 50 s on 16 vCPUs (AMD EPYC)."]}}